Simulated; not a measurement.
{"formula": "AgSn2Sb", "space_group": "R-3m", "property": "orbital make-up of the electronic states", "method": {"name": "r²SCAN+rVV10, with Löwdin's projections of the states", "program": "our DFT code", "known_error": "In our tests on 61 crystals, our DFT code and VASP agreed within 0.05 eV on a centre and 1 point on a share nine times in ten, but another choice of orbitals often changes a share by 10 to 60% of itself, and typically moves a centre by 0.1 eV, or by 0.3 for an early metal's d and 0.7 for a metal's p."}, "notes": ["Our DFT code projects the states on free atoms' orbitals, made orthogonal by Löwdin's method, and our own script averages over energy, so counts and shares are approximate.", "A shell's centre is the mean energy of the middle 80% of its filled states, over all its element's atoms, and its marks are the means around their 10% and 90% points. Its count includes its share of the bonds, so a formally empty shell has one too.", "Energies are from the Fermi level, and states are counted down to −12 eV, or −17 for Sn 5s, Sn 5p, Sb 5s and Sb 5p. A shell may have gaps between its marks, so its centre is a mean and needn't be a level. Weight in a distant band can pull a mark far out, and the centre too.", "Densities of states are of both spins, and are converged to about 5%, except beside narrow peaks and in dips. Those at the Fermi level are averaged over about 0.1 eV, so beside a steep edge they take in its tail.", "The rest of the states lies in shells that aren't named, such as most elements' outer s, or in no orbital, as between the atoms. Most metals' empty p shells aren't projected on, so their neighbours' counts and shares take in part of that weight.", "These states are calculated without spin–orbit coupling, which would split Sb 5p and Sn 5p."], "values": {"filled_shells": {"Ag 4d": {"electrons_per_atom": 9.8, "centre_eV": -5.14, "lower_mark_eV": -5.8, "upper_mark_eV": -4.4}, "Sn 5s": {"electrons_per_atom": 1.7, "centre_eV": -6.84, "lower_mark_eV": -9.8, "upper_mark_eV": -1.8}, "Sn 5p": {"electrons_per_atom": 2.5, "centre_eV": -3.02, "lower_mark_eV": -7.9, "upper_mark_eV": -0.5}, "Sb 5s": {"electrons_per_atom": 1.7, "centre_eV": -9.16, "lower_mark_eV": -11.2, "upper_mark_eV": -4.2}, "Sb 5p": {"electrons_per_atom": 3.3, "centre_eV": -3.07, "lower_mark_eV": -7.5, "upper_mark_eV": -0.7}}, "states_at_the_fermi_level_per_eV_per_atom": 0.39, "mean_states_per_eV_per_atom_in_ranges_from_the_fermi_level": {"−1.5 to 0 eV": 0.46, "−0.3 to 0 eV": 0.44, "0 to 0.3 eV": 0.37, "0 to 1.5 eV": 0.42}, "shares_at_the_fermi_level_percent": {"Sn 5p": 58, "Sb 5p": 18, "Sn 5s": 10, "Sb 5s": 3, "Ag 4d": 3, "the rest": 8}, "states_at_the_fermi_level_per_eV_per_atom_of_its_element": {"Ag 4d": 0.044, "Sn 5s": 0.077, "Sn 5p": 0.45, "Sb 5s": 0.046, "Sb 5p": 0.28}}, "structure": {"cell": {"a": 4.211, "c": 20.105}, "sites": [["Ag", "3a", 0, 0, 0], ["Sn", "6c", 0, 0, 0.2574], ["Sb", "3b", 0, 0, 0.5]], "relaxed_in": "r²SCAN+rVV10", "starting_structure": "a calculated one from the Alexandria database"}, "ground_state": {"method": "r²SCAN+rVV10", "program": "our DFT code", "energy_above_hull_meV_per_atom": 116, "magnetic_order": "none"}, "notes_on_the_results": {"notes": ["Within 1.5 eV of the Fermi level the density of states, per eV and atom and averaged over about 0.1 eV, is highest (0.52) at −0.45 eV. Within 1.5 eV of the Fermi level it is lowest (0.36) at +0.15 eV."]}, "run_times": {"this_property": ["Our DFT code, r²SCAN+rVV10 single point with density of states (4 atoms, 10×10×10 k-mesh, 18×18×18 k-mesh for the density of states): 24 s on 16 vCPUs (Intel Xeon)."]}}